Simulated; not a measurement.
{"formula": "CuNbO3Cl", "space_group": "P-1", "property": "Bader charges", "method": {"name": "r²SCAN+U (U = 3 eV on Cu), with Bader's analysis of the density", "program": "our DFT code", "known_error": "In our tests on over 100 crystals, our DFT code's and VASP's mean charges of an element differed by 0.01 e in the median, and by about 0.3 e at most, in perchlorates, where our DFT code's match a calculation with all the electrons."}, "notes": ["Sites are numbered by element in the order of the structure's list, and are given only where an element's atoms differ by 0.05 e or more.", "A Bader charge is not an oxidation state: in a salt it's usually smaller, and in an alloy it also counts how the atoms share the space.", "Our own script averages the atoms' charges, and gives any maximum of the density on a bond between two like atoms of a non-metal or metalloid to those atoms.", "The remaining notes are on the crystal's structure and ground state.", "In our tests on ten oxides and oxychlorides of divalent Cu, the gap in r²SCAN with a U missed measured ones by 0.4 eV on average, and was from 1.0 too narrow to 0.4 too wide.", "r²SCAN+U can choose the wrong magnetic order, or give one to a crystal that really has none."], "values": {"mean_charges_e": {"Cu": 1.22, "Nb": 2.79, "O": -1.13, "Cl": -0.61}, "charges_of_unlike_sites_e": {"O1": -1.12, "O2": -1.02, "O3": -1.25}, "mean_basin_volumes_Å3": {"Cu": 10.8, "Nb": 10.0, "O": 14.5, "Cl": 22.7}}, "structure": {"cell": {"a": 3.849, "b": 6.68, "c": 7.598, "alpha": 65.16, "beta": 79.75, "gamma": 89.49}, "sites": [["Cu", "2i", 0.1474, 0.2198, 0.3431], ["Nb", "2i", 0.1952, 0.8099, 0.178], ["O", "2i", 0.1243, 0.9107, 0.3748], ["O", "2i", 0.1557, 0.5186, 0.314], ["O", "2i", 0.2784, 0.13, 0.9076], ["Cl", "2i", 0.3059, 0.7004, 0.8571]], "relaxed_in": "r²SCAN+U (U = 3 eV on Cu)", "starting_structure": "a calculated one from the Open Quantum Materials Database"}, "ground_state": {"method": "r²SCAN+U", "program": "our DFT code", "energy_above_hull_meV_per_atom": 58, "magnetic_order": "antiferromagnetic"}, "run_times": {"this_property": ["Our DFT code, r²SCAN+U single point with Bader charges (12 atoms, 240 k-points, spin-polarised): 72 s on 16 vCPUs (Intel Xeon)."]}}